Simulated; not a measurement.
{"formula": "Ge2SiAs3", "space_group": "C2/m", "property": "point defect", "of": {"defect": "Se on As's site", "site": ["As", "4i", 0.3406, 0, 0.3256]}, "method": {"name": "r²SCAN+rVV10 supercell at one k-point, searched from several starting structures in PBEsol, corrected for its size, and set against HSE06's band edges", "program": "VASP 6.6.1, with our DFT code for the band edges and the permittivity, and pydefect 0.10.1 for the correction"}, "notes": ["Charges from +1 to −1 were calculated, in a supercell of 48 atoms whose images lie 9.8 Å apart. There, at one mean-value k-point, away from Γ, VASP relaxed 13 defect structures with PBEsol, and then, with r²SCAN+rVV10, the best at each charge that the defect held. A relaxation stops, often at its first step in the second functional, once it is predicted to gain under 4 meV more in the first or 8 meV in the second, and that gain is counted. One that runs out of steps may have up to 50 meV left. The size correction (after Kumagai and Oba) uses a static permittivity of 10.0 to 13.4 by axis. Of three sites it is on the one that is lowest at a charge of +1, by 0.01 and 0.01 eV in PBEsol. Its other charges were started only there, and on another site its levels may differ.", "Only the nearest neighbours are listed, so longer bonds may be left out."], "caution": "The crystal's structure or ground state is in some doubt; see the notes after the results.", "structure": {"cell": {"a": 16.115, "b": 3.741, "c": 9.607, "beta": 104.11}, "sites": [["Ge", "4i", 0.0685, 0, 0.0895], ["Ge", "4i", 0.2598, 0, 0.7049], ["Si", "4i", 0.371, 0, 0.5799], ["As", "4i", 0.0385, 0, 0.3313], ["As", "4i", 0.3406, 0, 0.3256], ["As", "4i", 0.3428, 0, 0.9547]], "relaxed_in": "r²SCAN+rVV10", "starting_structure": "a calculated one, made by putting other elements into a structure from the Materials Project or the Crystallography Open Database and relaxing it with the learned potential PET-OMat"}, "values": {"host_band_gap_eV": 1.1, "stable_charges": [1, 0], "transition_levels": [{"charges": "+1/0", "above_valence_band_eV": 1.06, "below_conduction_band_eV": 0.04, "kind": "shallow donor"}], "formation_energy_with_fermi_level_at_valence_band_top_eV": {"+1": 0.41, "0": 1.47, "-1": 2.66}, "formation_energy_with_fermi_level_in_mid_gap_eV": 0.96, "growth_for_these_energies": {"favours_the_defect": "most", "chemical_potentials_from_elements_at_0_K_eV": {"Se": -0.71, "As": -0.11}, "in_equilibrium_with": ["elemental Ge", "solid GeAs from the Materials Project", "solid GeSi₂As₃ from OQMD", "solid SiAsSe (structure by analogy)"]}}, "ground_state": {"method": "r²SCAN+rVV10", "program": "our DFT code", "energy_above_hull_meV_per_atom": 4, "magnetic_order": "none"}, "notes_on_the_results": {"notes": ["Aligned by the mean electrostatic potential, HSE06's valence-band top lies 0.11 eV below r²SCAN+rVV10's, and its conduction-band bottom 0.22 eV above r²SCAN+rVV10's, whose gap is 0.77 eV with the supercell's settings. Unless it is said below, a deep level stays put while those edges move, so its depth changes by that edge's shift.", "The level (+1/0) is shallow: no deeper state of its electron was found by a search that began in PBEsol, and a hydrogen-like model with a calculated band mass of 0.4 free-electron masses binds it by roughly 0.038 eV. No negative state was found to be stable in the gap (though the crossing (+1/−1) lies only 0.03 eV inside the conduction band).", "At a charge of +1, it has 1 Si at 2.37 Å and 2 Ge at 2.50 Å, where As had 1 Si at 2.37 Å and 2 Ge at 2.44 Å.", "At a charge of −1 it or the atoms near it can rearrange, but the best such structure that was found misses being stable by 0.09 eV where it comes nearest: it has 2 Ge at 2.46 Å and 1 Si at 2.71 Å, where As had 1 Si at 2.37 Å and 2 Ge at 2.44 Å, and lies 0.3 Å off the site.", "These energies put the crystal 4 meV per atom above its competing phases of other formulas, which is within the functional's error, so it is taken as level with them, which narrows the chemical potentials' range or fixes them.", "The remaining notes are on the crystal's structure and ground state.", "At its size, the gap in r²SCAN+rVV10 is typically 20 to 40% too narrow, by our tests, and can be under half the real one."], "on_the_method": {"known_error": "Twenty donors' levels were 0.15 eV from measured ones on average, but the seven deeper than 0.1 eV were 0.4 off and the worst 1.4; formation energies were 0.5 eV off for Schottky and Frenkel pairs, nearly all in halides, and a like calculation of neutral oxygen vacancies was 0.8 eV off."}}, "run_times": {"this_property": ["Our DFT code, r²SCAN single point, 2 runs (12 atoms): 9 s (36 k-points) and 20 s (144 k-points) on 4 vCPUs (AMD EPYC).", "Our DFT code, r²SCAN single point with band energies (12 atoms, 96 k-points, bands at 140 k-points): 13 s on 16 vCPUs (AMD EPYC).", "Our DFT code, r²SCAN single point with band energies, 2 runs (12 atoms, 96 k-points): 17 s (bands at 14 k-points) and 18 s (bands at 15 k-points) on 4 vCPUs (AMD EPYC).", "Our DFT code, HSE06 single point with band energies (12 atoms, 60 k-points, bands at 6 k-points): 4.5 min on 16 vCPUs (Intel Xeon).", "Our DFT code, r²SCAN single point with band energies (12 atoms, 81 k-points, bands at 4 k-points): 16 s on 4 vCPUs (Intel Xeon).", "Our DFT code, r²SCAN DFPT Γ-point phonons, permittivity and Born charges with their ground state (12 atoms, 96 k-points, 432-point k-mesh for the density and further k-points of its own for the field's response): 5.2 min on 16 vCPUs (Intel Xeon).", "pydefect, finite-size charge corrections, 12 runs: 2 to 3 s each on 4 vCPUs, summing to 31 s.", "Its runs, timed or not, include those on the perfect crystal, and any on an element, but not those behind its hull of competing phases."]}}